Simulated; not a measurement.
{"step": "SiBr* → Br* + Si*", "face": "tetragonal MoSi₂(110)", "about": "Part of a network of reactions for the thermal atomic layer deposition of MoSi2 on itself. The slab was cut from the crystal at rev-vdW-DF2's lattice (a = 3.215, c = 7.867 Å), and is 6.8 Å thick, with its lowest 50% of atoms held and Mo and Si outermost. In rev-vdW-DF2 its surface energy is 8% above that of the lowest face that was tried, (112), at chemical potentials midway between those of the film's equilibria with its two neighbouring solids. In rev-vdW-DF2's tests of this slab with Cl, CO and an adatom, a finer k-mesh than the energies' moved an energy of adsorption by up to 0.005 eV (0.2%), a wider cell (where the site was the same) by 0.007 eV (0.3%), and more held layers by 0.04 eV (2.1%), where the percentages are of those energies' mean size. The film is taken to be this form of the crystal, though it may grow in another, or be amorphous.", "method": "Plane-wave PAW DFT in our DFT code. rev-vdW-DF2 made the structures and vibrations, from starts that learned potentials proposed, and r²SCAN+rVV10, optB88-vdW and RPBE are single points on those structures. optB88-vdW is close kin to rev-vdW-DF2, so their agreement shows little, and RPBE has no dispersion, so it binds large fragments too weakly. A star marks what is adsorbed. Each fragment is alone in its cell on a clean face, where a film that grows is crowded and rough. Energies are electronic, with no zero-point energy unless they say so. The slab is Mo28Si56, with its lowest 42 atoms held, in a cell of 1.25 nm² by 25 Å, with a dipole correction. Its k-mesh is 2×2 shifted for structures and 3×3 for energies, which are extrapolated from a Gaussian smearing of 0.2 eV. Each energy had a search for lower electronic states. rev-vdW-DF2's also tested for a magnet, and the other methods have spin only where it found one. Wavenumbers are with the slab held still, so by the reduced mass the stretch of a bond to one of its atoms is too low, by up to about half where that atom is much the lighter. Reactants and products are each at their lowest found, and apart, from runs that aren't among those timed here. Atoms count as bonded within 1.22 times the sum of their covalent radii plus 0.1 Å, and hollows of different stacking aren't told apart.", "search": "The learned potential PET-MAD began 18 scans and 40 guesses with the bonds half made, and refined the lowest, which it also tried at 24 other places. Another learned potential climbed from 32 copies of the lowest tops. DFT tried 3 of the lowest paths, and a lower one may exist. Moves between sites and conformers are taken to be faster than the step. One calculator jumped between all these structures, which is the likely cause of any warning on its trajectory's energy.", "known_errors": ["Against 15 barriers of small molecules on Ru, Rh, Ir and NiAl, derived from measurements (three are those of functionals that match molecular beams, one of them RPBE), the mean absolute error was 0.41 eV (46% of the mean size) in rev-vdW-DF2, 0.50 (55%) in r²SCAN+rVV10, 0.35 (39%) in optB88-vdW and 0.16 (18%) in RPBE. On average rev-vdW-DF2 put the 7 from the gas 0.56 eV (77%) too low, the 5 splittings on the surface 0.29 eV (31%) too low and the 3 recombinations 0.28 eV (22%) too high. In rev-vdW-DF2, 29 differences between them of over 0.2 eV (0.87 on average) were 58% off, and 86% had the right sign. So rev-vdW-DF2 missed our pass mark (0.2 eV and 25%, with differences under 50% off and 85% right in sign). RPBE met it. Trends between faces are barely tested. No measured case had a halogen, a precursor or a large ligand, or was on Mo or a silicide.", "A random 162 steps were searched again on PET-MAD alone, about three times as hard and from another seed. In rev-vdW-DF2 its top was over 0.1 eV lower (about 14% of a typical barrier) in 24, and that much higher in 11. Only 10 of the lower ones were converged saddles that lead to the products, and those were at most 0.5 eV lower.", "As a test of the program alone, VASP made r²SCAN+rVV10 single points on the same structures for 1099 steps of smaller fragments without spin. Its barriers differed from our DFT code's by a mean 0.004 eV (0.6% of their mean size), and by at most 0.03."], "outcome": "The top is a saddle that was converged on DFT's forces, with a negative curvature along its mode. DFT relaxations from its two sides gave the structures before and after it. Those could stop at 0.05 eV/Å, so either may be a shelf and no true minimum.", "top_above_the_reactants_eV": {"rev-vdW-DF2": 0.04, "r²SCAN+rVV10": 0.08, "optB88-vdW": 0.02, "RPBE": 0.06, "range": "0.06 eV, of values near zero (0.06 eV without RPBE)"}, "reaction_energy_eV": {"rev-vdW-DF2": -0.43, "r²SCAN+rVV10": -0.5, "optB88-vdW": -0.46, "RPBE": -0.43, "range": "0.07 eV, 15% of their mean size (0.07 eV without RPBE)", "signs": "agree"}, "rates": {"about": "By transition-state theory, at kT/h over the highest in free energy of the top and the two sides, with no tunnelling, diffusion or count of equivalent paths. Where two fragments meet, a constant is per site, and is to be multiplied by both coverages. The adsorbate's atoms vibrate harmonically on a rigid slab, with imaginary modes and those under 50 cm⁻¹ raised to that, which understates the entropy of what is loosely bound.", "°C": [200, 300, 400], "forward": {"rev-vdW-DF2_zero_point_change_to_the_top_eV": -0.01, "rev-vdW-DF2_prefactor_over_the_top_at_300_°C_per_s": "2.3e+12", "log10_rate_constant_per_s": {"rev-vdW-DF2": [12.0, 12.1, 12.1], "r²SCAN+rVV10": [11.6, 11.7, 11.8], "optB88-vdW": [12.2, 12.3, 12.3], "RPBE": [11.8, 11.9, 12.0], "range": [0.6, 0.6, 0.5], "range_without_RPBE": [0.6, 0.6, 0.5]}}, "backward": {"rev-vdW-DF2_zero_point_change_to_the_top_eV": -0.01, "rev-vdW-DF2_prefactor_over_the_top_at_300_°C_per_s": "2.4e+12", "log10_rate_constant_per_s": {"rev-vdW-DF2": [7.5, 8.3, 9.0], "r²SCAN+rVV10": [6.3, 7.4, 8.1], "optB88-vdW": [7.4, 8.3, 8.9], "RPBE": [7.3, 8.2, 8.9], "range": [1.2, 0.9, 0.9], "range_without_RPBE": [1.2, 0.9, 0.9]}}}, "in_rev-vdW-DF2": {"apart": {"SiBr*": "Si to 2 Mo and 2 Si; Br to 1 Mo", "Br*": "Br to 1 Mo", "Si*": "Si to 2 Mo and 2 Si"}, "along_the_path": {"before": {"eV_against_the_top_on_the_structures_mesh": -0.05, "parting_Si1–Br2_Å": 2.57, "bonded": "Si to 2 Mo and 2 Si; Br to 1 Mo"}, "top": {"eV_against_the_top_on_the_structures_mesh": 0.0, "parting_Si1–Br2_Å": 3.31, "bonded": "Si to 2 Mo and 2 Si; Br to 1 Mo"}, "after": {"eV_against_the_top_on_the_structures_mesh": -0.01, "parting_Si1–Br2_Å": 3.69, "bonded": "Si to 2 Mo and 2 Si; Br to 1 Mo and 1 Si"}}, "at_the_top": {"bonds_to_the_slab_Å": {"Si1–Si(s)": [2.31, 2.32], "Si1–Mo(s)": [2.85, 3.09], "Br2–Mo(s)": [2.64]}, "bader_charge_e": -0.37, "bader_charges_e": {"Si1": 0.14, "Br2": -0.51}, "work_function_eV": {"clean": 4.45, "with_it": 5.0}, "d_band_centre_of_the_bonded_atoms_when_clean_eV": -0.11, "largest_move_of_a_slab_atom_Å": 0.15, "wavenumbers_cm-1": "7i 32 93 150 247 329", "structure_Å": "Si1 0.00 0.00 1.88; Br2 1.01 3.09 2.52; Si(s) 1.43 -0.10 0.06; Si(s) -1.33 0.46 0.04; Mo(s) -0.39 -2.05 -0.07; Mo(s) 0.49 2.42 0.02"}}, "run_times": ["a search for a fragment's poses with the learned potential PET-MAD (86 atoms): 208 s on 16 vCPUs (Intel Xeon).", "a search for a step's saddles with the learned potential PET-MAD (86 atoms): 656 s on 16 vCPUs (Intel Xeon).", "rev-vdW-DF2 search for a saddle and its ends in our DFT code, with the learned potential PET-MAD choosing the steps, 2 runs (86 atoms): 300 to 1,787 s each on 16 vCPUs (AMD EPYC).", "rev-vdW-DF2 relaxation of a slab in our DFT code (84 atoms): 23 s on 16 vCPUs (AMD EPYC).", "rev-vdW-DF2 single point on a slab in our DFT code, with a search for lower electronic states, 3 runs (84 to 86 atoms): 23 to 313 s each on 16 vCPUs (AMD EPYC).", "r²SCAN+rVV10 single point on a slab in our DFT code, with a search for lower electronic states, 2 runs (84 to 86 atoms): 89 to 146 s each on 16 vCPUs (AMD EPYC).", "optB88-vdW single point on a slab in our DFT code, with a search for lower electronic states, 2 runs (84 to 86 atoms): 34 to 55 s each on 16 vCPUs (AMD EPYC).", "RPBE single point on a slab in our DFT code, with a search for lower electronic states, 2 runs (84 to 86 atoms): 33 to 37 s each on 16 vCPUs (AMD EPYC).", "searches for saddles and their ends with a learned potential, and not DFT (86 atoms): 15 s on one shared H100.", "rev-vdW-DF2 force constants of an adsorbate by finite differences in our DFT code (86 atoms): 152 s on 16 vCPUs (AMD EPYC)."]}